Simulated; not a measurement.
{"formula": "LaPdCu4", "space_group": "P-6m2", "property": "relaxed structure and formation energy", "method": {"name": "r²SCAN", "program": "dft", "known_error": "On alloys and other crystals with few anions or none in our tests, it missed measured formation enthalpies by 0.05 eV per atom and volumes by 1.5% on average. Its competing phases and elements may have used one too. Put on one zero, their energies agreed within 0.13 meV per atom in nine of ten, but about one magnetic run in fifty ended in another state."}, "notes": ["A learned potential took the relaxation's first steps, and DFT finished it. No distortion of lower symmetry was looked for, except any that an order of spins or orbitals brings, so the crystal may be unstable against one.", "The hull is built from a list of measured and predicted phases of these elements, in the same method. Most of those were relaxed by a learned potential and then loosely by DFT, which in a few left the potential's cell as it was.", "In our tests the cohesive energies of 22 transition metals missed by 0.4 eV per atom on average, and a compound carries its elements' errors in proportion.", "The states at the Fermi level are averaged over about 0.1 eV.", "A label such as Cu1 counts that element's sites, in the structure's order.", "The formation energy is relative to double hcp La, fcc Pd (ferromagnetic in r²SCAN, unlike the real metal; the moments lower that metal by about 10 meV per Pd atom) and fcc Cu."], "structure": {"cell": {"a": 5.171, "c": 4.176}, "sites": [["La", "1a", 0, 0, 0], ["Pd", "1c", "1/3", "2/3", 0], ["Cu", "1e", "2/3", "1/3", 0], ["Cu", "3k", 0.5039, 0.4961, 0.5]], "relaxed_in": "r²SCAN", "before_relaxation": {"source": "a calculated one, made by putting other elements into a structure from the Materials Project or the Crystallography Open Database and relaxing it with the learned potential PET-OMat", "space_group": "P-6m2", "cell": {"a": 5.219, "c": 4.2}, "sites": [["La", "1a", 0, 0, 0], ["Pd", "1c", "1/3", "2/3", 0], ["Cu", "1e", "2/3", "1/3", 0], ["Cu", "3k", 0.5038, 0.4962, 0.5]]}}, "values": {"formation_energy_eV_per_atom": -0.285, "energy_above_hull_meV_per_atom": 34, "cohesive_energy_eV_per_atom": 4.22, "band_gap_eV": 0.0, "states_at_fermi_level_per_eV_per_atom": 0.47, "unenhanced_sommerfeld_coefficient_mJ_per_K2_per_mol_of_atoms": 1.12, "density_g_per_cm3": 8.57, "volume_Å3_per_atom": 16.12, "magnetic_order": "none", "dimensions_of_bonding": 3, "is_polar": false, "nearest_neighbours_Å": {"Cu–Cu": 2.53, "Pd–Cu": 2.59, "La–Pd": 2.99}, "neighbours": {"La": "3 Pd at 2.99 Å and 15 Cu (3 at 2.99 and 12 at 3.32 Å)", "Pd": "9 Cu (6 at 2.59 and 3 at 2.99 Å) and 3 La at 2.99 Å", "Cu1": "6 Cu at 2.55 Å, 3 La at 2.99 Å and 3 Pd at 2.99 Å", "Cu2": "6 Cu (2 at 2.53, 2 at 2.55 and 2 at 2.65 Å), 2 Pd at 2.59 Å and 4 La at 3.32 Å [icosahedron]"}, "lowest_mixture_of_other_formulas": [{"formula": "La3Pd4Cu11", "space_group": "P2/m", "share_of_atoms": 0.75, "formation_energy_eV_per_atom": -0.368, "structure_is_from": "our own calculations"}, {"formula": "LaCu5", "space_group": "P6/mmm", "share_of_atoms": 0.25, "formation_energy_eV_per_atom": -0.137, "structure_is_from": "the Materials Project"}], "energy_above_that_mixture_meV_per_atom": 25}, "notes_on_the_results": {"notes": ["The crystal lies 34 meV per atom above another structure of this formula, one from our own calculations in space group Cmmm. That structure has a formation energy of −0.319 eV per atom and 15.9 Å³ per atom, and is listed with 6 atoms in its primitive cell. On its own mesh of k-points, that structure's gap is zero in r²SCAN.", "The relaxed crystal is itself among the listed phases, one built by analogy with a form of PrPdCu₄.", "No lower state came from starting with parallel spins."]}, "run_times": {"relaxation_and_ground_state": ["The learned potential PET-MAD, first guess at the structure, which DFT may not use (6 atoms): 9 s on 4 vCPUs (Intel Xeon).", "r²SCAN single point, 5 runs (6 atoms): from 8 s (441 k-points, light settings) to 22 s (1,200 k-points) on 4 vCPUs (AMD EPYC), summing to 68 s.", "r²SCAN relaxation (6 atoms, 576 k-points, 5 steps): 15 s on 4 vCPUs (AMD EPYC).", "r²SCAN single point with band energies (6 atoms, 640 k-points, bands at 209 k-points): 27 s on 4 vCPUs (AMD EPYC).", "Together these used 7.9 vCPU-minutes."]}}